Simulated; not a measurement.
{"formula": "SrZrV2O8", "space_group": "P-3m1", "property": "infrared spectrum", "method": {"name": "r²SCAN, from the harmonic vibrations at Γ and the Born charges", "program": "dft", "known_error": "In our tests of r²SCAN on 200 measured infrared and Raman lines of 41 crystals, half of the frequencies were within 1.6% and nine in ten within 7%, soft ones worst, but no intensity was compared with a measurement."}, "notes": ["By symmetry, the optical modes are 4A1g + 5Eg, seen in Raman spectra alone; 5A2u + 6Eu, seen in infrared spectra alone; and A1u + A2g, seen in neither.", "Only a few kinds of bond are examined in naming a mode's motion, so it may also stretch others.", "The lines are at their harmonic, transverse frequencies, and a negative one is imaginary. Stability away from Γ wasn't calculated. Intensities are areas, averaged over directions and for a mole of the formula as it's written. A relative one has the largest as 100, and is null where symmetry forbids the line. Brackets give the direction of the field that is absorbed. Only the main shares of the kinetic energy are given.", "The remaining notes are on the crystal's structure and ground state.", "In our tests on thirteen oxides of pentavalent V, the gap in r²SCAN was from 13% narrower than the measured one to 30% wider, and more often wider."], "caution": "Some of these results are doubtful; see the notes after them.", "structure": {"cell": {"a": 5.61, "c": 6.902}, "sites": [["Sr", "1a", 0, 0, 0], ["Zr", "1b", 0, 0, 0.5], ["V", "2d", "1/3", "2/3", 0.2285], ["O", "2d", "1/3", "2/3", 0.9921], ["O", "6i", 0.1637, 0.8363, 0.3062]], "relaxed_in": "r²SCAN", "starting_structure": "a calculated one from the Alexandria database"}, "values": {"infrared_active_lines": 11, "strongest_line_cm-1": null, "as_calculated_for_the_unstable_structure": {"strongest_line_cm-1": 723, "its_intensity_km_per_mol": 9514, "total_intensity_km_per_mol": 16150, "highest_polar_longitudinal_frequency_cm-1": 1010, "lines": [{"frequency_cm-1": -54, "symmetry": "Eu (⊥ c)", "relative_intensity": 0, "raman_active": false, "kinetic_energy": "Sr 56%, O 33%"}, {"frequency_cm-1": 72, "symmetry": "A2g", "relative_intensity": null, "raman_active": false, "kinetic_energy": "O 100%", "motion": "turns VO₄ groups"}, {"frequency_cm-1": 103, "symmetry": "A1u", "relative_intensity": null, "raman_active": false, "kinetic_energy": "O 100%", "motion": "turns VO₄ groups"}, {"frequency_cm-1": 107, "symmetry": "Eg", "relative_intensity": null, "raman_active": true, "kinetic_energy": "O 89%", "motion": "turns VO₄ groups"}, {"frequency_cm-1": 150, "symmetry": "Eu (⊥ c)", "relative_intensity": 0, "raman_active": false, "kinetic_energy": "O 73%, Sr 21%", "motion": "turns VO₄ groups"}, {"frequency_cm-1": 163, "symmetry": "A2u (∥ c)", "relative_intensity": 3, "raman_active": false, "kinetic_energy": "Sr 71%"}, {"frequency_cm-1": 185, "symmetry": "Eg", "relative_intensity": null, "raman_active": true, "kinetic_energy": "O 76%, V 24%", "motion": "shifts VO₄ groups"}, {"frequency_cm-1": 216, "symmetry": "Eu (⊥ c)", "relative_intensity": 24, "raman_active": false, "kinetic_energy": "Zr 60%, O 36%"}, {"frequency_cm-1": 220, "symmetry": "A1g", "relative_intensity": null, "raman_active": true, "kinetic_energy": "V 65%, O 35%", "motion": "shifts VO₄ groups"}, {"frequency_cm-1": 300, "symmetry": "A2u (∥ c)", "relative_intensity": 1, "raman_active": false, "kinetic_energy": "Zr 55%, V 21%, O 18%"}, {"frequency_cm-1": 312, "symmetry": "Eu (⊥ c)", "relative_intensity": 2, "raman_active": false, "kinetic_energy": "O 96%", "motion": "bends VO₄ groups"}, {"frequency_cm-1": 348, "symmetry": "Eg", "relative_intensity": null, "raman_active": true, "kinetic_energy": "O 99%", "motion": "bends VO₄ groups"}, {"frequency_cm-1": 377, "symmetry": "A2u (∥ c)", "relative_intensity": 8, "raman_active": false, "kinetic_energy": "O 69%, Zr 22%", "motion": "bends VO₄ groups"}, {"frequency_cm-1": 403, "symmetry": "A1g", "relative_intensity": null, "raman_active": true, "kinetic_energy": "O 96%", "motion": "bends VO₄ groups"}, {"frequency_cm-1": 407, "symmetry": "Eu (⊥ c)", "relative_intensity": 4, "raman_active": false, "kinetic_energy": "O 67%, V 28%", "motion": "bends VO₄ groups"}, {"frequency_cm-1": 423, "symmetry": "Eg", "relative_intensity": null, "raman_active": true, "kinetic_energy": "O 66%, V 34%", "motion": "bends VO₄ groups"}, {"frequency_cm-1": 723, "symmetry": "Eu (⊥ c)", "relative_intensity": 100, "raman_active": false, "kinetic_energy": "O 64%, V 36%", "motion": "stretches V–O antisymmetrically"}, {"frequency_cm-1": 753, "symmetry": "Eg", "relative_intensity": null, "raman_active": true, "kinetic_energy": "O 71%, V 29%", "motion": "stretches V–O antisymmetrically"}, {"frequency_cm-1": 866, "symmetry": "A2u (∥ c)", "relative_intensity": 23, "raman_active": false, "kinetic_energy": "O 85%, V 15%", "motion": "stretches V–O"}, {"frequency_cm-1": 961, "symmetry": "A1g", "relative_intensity": null, "raman_active": true, "kinetic_energy": "O 96%", "motion": "stretches V–O symmetrically"}, {"frequency_cm-1": 972, "symmetry": "A2u (∥ c)", "relative_intensity": 3, "raman_active": false, "kinetic_energy": "O 83%, V 16%", "motion": "stretches V–O"}, {"frequency_cm-1": 981, "symmetry": "A1g", "relative_intensity": null, "raman_active": true, "kinetic_energy": "O 73%, V 27%", "motion": "stretches V–O antisymmetrically"}]}}, "ground_state": {"method": "r²SCAN", "program": "dft", "energy_above_hull_meV_per_atom": 18, "magnetic_order": "none"}, "notes_on_the_results": {"notes": ["No line or strength counts as a value, since the structure is unstable.", "The Born charges, as means over directions and each element's atoms, are 2.57 for Sr, 6.96 for Zr, 4.15 for V and −2.23 for O. A line's dipole needn't follow from the mean Born charges, since their principal values run from −5.36 to −0.82 for O.", "An imaginary frequency means that in r²SCAN the crystal would distort along that vibration. Moving the atoms along the vibration at 54i cm⁻¹ would lower the space group to Cm or C2, or further, depending on how its components are combined."]}, "run_times": {"this_property": ["r²SCAN DFPT Γ-point phonons, permittivity and Born charges with their ground state (12 atoms, 4×4×4 k-mesh, further k-points of its own for the field's response): 21 s on 16 vCPUs (Intel Xeon)."]}}